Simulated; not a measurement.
{"formula": "Bi3AuS5", "space_group": "C2/m", "property": "band gap under pressure", "method": {"name": "r²SCAN+rVV10, from cells of slightly less and more volume with the shape and atoms relaxed, at 0 K", "program": "dft", "known_error": "In our tests of r²SCAN on nine mostly stiff crystals without moments, the gap's dE/d ln V was on average 1.0 eV from the measured one and its dE/dP 7 meV per GPa, though a soft crystal's error per GPa can be many times that."}, "notes": ["The remaining notes are on the crystal's structure and ground state.", "Without spin–orbit coupling, the gap in r²SCAN+rVV10 of a compound of Pb, Bi or Po can be far wider than the real one, as it is in PbTe and Bi₂Te₃.", "With spin–orbit coupling a gap in r²SCAN+rVV10 is usually too narrow, so it needn't be nearer the real one than the gap without."], "caution": "Some of these results are doubtful; see the notes after them.", "structure": {"cell": {"a": 13.878, "b": 4.046, "c": 16.172, "beta": 96.01}, "sites": [["Bi", "4i", 0.0475, 0, 0.2768], ["Bi", "4i", 0.2153, 0, 0.609], ["Bi", "4i", 0.2861, 0, 0.1059], ["Au", "2a", 0, 0, 0], ["Au", "2d", 0, 0.5, 0.5], ["S", "4i", 0.0641, 0, 0.8713], ["S", "4i", 0.1694, 0, 0.4323], ["S", "4i", 0.3252, 0, 0.758], ["S", "4i", 0.3374, 0, 0.9569], ["S", "4i", 0.4373, 0, 0.3597]], "relaxed_in": "r²SCAN+rVV10", "starting_structure": "a guess, made by putting other elements into another crystal's structure, and relaxing or resizing it with learned potentials"}, "values": {"gap_slope_with_pressure_meV_per_GPa": -43.4, "gap_slope_with_log_volume_eV": 1.99, "least_direct_gap_slope_with_log_volume_eV": 1.99, "hydrostatic_bulk_modulus_GPa": 45.8}, "ground_state": {"method": "r²SCAN+rVV10", "program": "dft", "energy_above_hull_meV_per_atom": 45, "band_gap_eV": 0.11, "band_gap_with_spin_orbit_eV": 0.0, "magnetic_order": "none"}, "notes_on_the_results": {"notes": ["With 1% less and more volume (steps of 0.01 in ln V), and the shape and atoms relaxed, the pressure changes by +0.47 and −0.44 GPa, which is a bulk modulus of 45.8 GPa. Each 1% of volume changes a by 0.51%, b by 0.30% and c by 0.22%, and the angles too.", "The r²SCAN+rVV10 gap changes by −20 meV when squeezed and by +20 meV when stretched, so dE/d ln V is 1.99 eV and dE/dP is −43.4 meV per GPa.", "The gap stays direct, so the least direct gap has nearly the same slope.", "Spin–orbit coupling closes the gap in r²SCAN+rVV10, so these values, which leave it out, may be far off."]}, "run_times": {"this_property": ["r²SCAN+rVV10 relaxation in a fixed cell, 7 runs (18 atoms, 90 k-points): from 9 s (1 step) to 37 s (6 steps) on 16 vCPUs, summing to 3.3 min.", "r²SCAN+rVV10 single point with band energies, 3 runs (18 atoms, 54 k-points, bands at 111 k-points): 26 to 33 s each on 16 vCPUs (AMD EPYC), summing to 88 s.", "Together these used 76 vCPU-minutes."]}}